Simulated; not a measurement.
{"film": "amorphous In–Sn–Zn oxide (In:Sn:Zn = 3:1:2)", "defect": "one added H", "series": "Added H atoms in amorphous In–Sn–Zn oxide (In:Sn:Zn = 3:1:2), from site to site", "method": "Plane-wave PAW DFT in our DFT code, at the one k-point (¼, ¼, ¼) and at the film's own fixed lattice. r²SCAN found the structures, with the middle of a smooth cutoff at 330 eV in the searches and then at 540 eV. HSE06, DD-PBE0 and HISS are single points at those structures, at 510 eV. DD-PBE0 has 1/ε∞ = 0.251 of exact exchange, by the film's calculated ε∞, and HISS is a double range-separated hybrid. An even number of electrons was relaxed without spin, and then tested for a lower magnetic state in r²SCAN, but in the hybrids only at saddles with a narrow gap. \"HSE06, relaxed\" is no single point, but has each structure converged again in HSE06. At each charge DFT relaxed starting structures about the site, and for a full shell that stayed there a learned potential proposed more. The lowest form at the site was taken, which needn't be the lowest in the cell. Where hops were searched, it then settled, step by step, into any lower minimum that it reaches with its electrons kept, either over less than 0.2 eV or, if that minimum is no hop away, by a way no higher than its lowest hop. Values are for the settled form unless they say otherwise. H was searched throughout one sphere, of radius 3.5 Å about an O, so its forms lie at different places. At +1 it's a hydroxyl. At −1 it was searched as H⁻ on metal, and separately as a hydroxyl beside two electrons that metals trap within 4.2 Å of the H, and a level takes the lower of those in each method unless it says otherwise. That second search mostly began by drawing two metals together as the O between them made way, or by making room for a lone pair on any Sn, Sb or Ge. It had no learned potential, hops or settling, so how fast its form arises is unknown, and charge 0 wasn't started from it. A hop moves an O or H by over 1.5 Å to another site, or changes what an H is bonded to. It keeps any trapped electrons at every minimum and saddle on its way, and in r²SCAN has a barrier back of at least 0.15 eV. Its barrier is r²SCAN's highest saddle over the start, with no zero-point energy or correction for images. Where it has several, those within 0.1 eV of that one were tested too, and some lower ones, as where its prefactor is large. Its rate adds the waiting time over any of them that lengthens the wait by a quarter or more in some method. An untested one may still be the slowest. A rate is along that one way, and counts no time in any minimum but the start. A hop's end may fall further. A single hop may be undone, so these aren't the activation energies of diffusion. Climbing-image nudged elastic bands (NEBs) ran towards the likeliest neighbouring minima. A saddle was sought at each hump, and any that converged was relaxed down both sides, until saddles, or NEBs with no hump, joined the two ends, or a few rounds had run. The lowest hops found are given, with each sort of end in turn. Rates are from harmonic transition-state theory with quantum modes and no thermal expansion, times Skodje and Truhlar's tunnelling factor for a parabolic barrier. A prefactor is one saddle's rate divided by exp(−barrier/kT), so it includes the zero-point energy, which the barrier leaves out. Every method's rate has r²SCAN's prefactor, in which any other mode within 15 cm⁻¹ of zero counts as 15. The modes are the whole cell's, at the lower cutoff. Structures and charges are r²SCAN's. A metal counts as bonded to O and to H within 2.65 and 2.45 Å for In, 2.6 and 2.35 Å for Sn and 2.5 and 2.25 Å for Zn. A bond to O is broken or made if it passes that by 0.15 Å on both sides. Coordinates are in Å from the O, the vacant site, the H or the middle of two H.", "film's_making": "The film is modelled by 6 cubic and periodic cells of 145 atoms, with no surface and no hydrogen of their own. They're fully oxidised (In at +3, Sn at +4, Zn at +2), so no cation dopes them, and they have no carriers. A learned potential cooled each from a melt, at 30 K/ps from 1,900 to 700 K, at no pressure. Its cations began mixed at random, and cells so small can't show whether they would separate. r²SCAN relaxed the cells to zero pressure, though a cube keeps a shear stress, mostly of 1 to 2 GPa, and aged them: it put a vacancy (neutral, and +2) or a proton at each O, or a hydride beside each metal atom, relaxed, undid that and relaxed again, and kept forms that were over 0.04 eV lower with no O–O or metal–metal bond. A wider search can still find lower ones. A sputtered or ALD film isn't made so, and its structure may differ.", "known_errors": "A random sample of defects was repeated, across some tens of amorphous oxides of In or Sn with various other cations. At the same structures, 55 r²SCAN barriers differed in VASP by 0.04 eV (root mean square; 5% of their mean). Against the RPA at the same structures, 227 barriers differed by 14% of their mean in r²SCAN, 8% in HSE06, 7% in DD-PBE0 and 18% in HISS (root mean squares). On average r²SCAN's were 7% lower, and HISS's 7% higher. The following tests are of the same methods in amorphous In–Ga–Zn oxides, and not in this film. At 34 sites r²SCAN's search was repeated with twice the effort and another seed. Of their 50 lowest barriers, 37 stayed within 0.05 eV. The rest moved by a median of 24%, and three several-fold, mostly as the defect began in another form. At the full cutoff and with opposite finite differences, 12 hops' r²SCAN prefactors moved by 0.08 of a decade (root mean square; 20%), but the harmonic approximation itself wasn't tested. Converged again in cells eight times as large, in r²SCAN at the lower cutoff, 61 barriers moved by 0.10 eV (root mean square; 12% of their mean), and most where the defect rearranges the film widely. Nine more had saddles whose filled level lay over r²SCAN's conduction edge or within 0.3 eV of it, and at least four of those ionised. Even with their electrons kept at the defect, the nine fell by 25% on average (17% in HSE06 at those structures), and two by over 75%. ", "lab_check": "Nothing that this method gives for defects in this film has been checked against measurements. Against six measured amorphous oxides with Sn or Mg, HSE06's gaps were on average 31% too narrow, and HISS's and DD-PBE0's 12 and 15% off (root mean squares). What follows is of the same method in oxides of In, Ga and Zn alone. We found no measurement of single hops in a film, or of H⁻'s, so only H⁺'s long-range diffusion was tested. For H⁺ in crystalline In₂O₃, HSE06's diffusivity at 450 °C was 6 times the measured one, within our bar of 30 times, but its activation energy was 44% (0.21 eV) too high, which misses our bar of 25%. In amorphous InGaZnO₄, HSE06's diffusivity (a geometric mean of eight cells) was off from four measured ones by a factor of 12 (from the logarithms' root mean square), within the bar of 30, being about 12 times too low at 100 °C and 19 times too high at 400. Its activation energy was 54% (0.44 eV) over the slope through those four, which misses the bar of 25%, and the other methods' were 46 to 68% over. The search was widened after the first comparison, in which HSE06 had a factor of 14 and 61%. The four are from one study, by way of a later paper's figure, of films rich in H whose ratio we took to be 1:1:1, and don't lie on one line: deuterium's slope up to 200 °C is 0.89 eV, and H's from 300 °C is 1.29. In crystalline ZnO, where we set no bar as measured slopes disagree, HSE06's diffusivity at 300 °C was about 85 times two measured ones, which traps may lower. Models of films' anneals and transistors' drift that were built on like calculations have missed their tests against measurements.", "cell": {"atoms": "In30 Sn10 Zn20 O85", "side_Å": 12.28, "film's_density_g/cm³": 6.55}, "site": "cell 3, site 88, an O that was chosen at random, apart from its cell's others", "charges": [{"charge": "+1", "start": {"hydrogen_is": "a hydroxyl", "hydrogen": [{"nearest_O_Å": 0.989, "next_O_Å": 1.9, "between_those_O_Å": 2.84, "nearest_O's_metals": "In at 2.15 Å (5 O), In at 2.19 Å (6 O), Zn at 2.37 Å (5 O)", "Bader_charge_e": 0.63}]}, "search": "17 relaxations at neighbouring places, 22 NEBs and 27 saddles", "hops": [{"hop": "the proton moves to another O", "saddles_on_the_way": 1, "H_moves_Å": [1.06], "film's_change": {"furthest_move": "Zn by 0.27 Å"}, "saddle": {"its_unstable_mode_moves_most": "H", "hydrogen": [{"nearest_O_Å": 1.229, "next_O_Å": 1.28, "between_those_O_Å": 2.48, "nearest_O's_metals": "In at 2.11 Å (6 O), Sn at 2.22 Å (6 O), In at 2.30 Å (6 O)", "Bader_charge_e": 0.62}], "atoms_within_3.5_Å_of_the_moving_H_xyz": "H 0.00 0.00 0.00; O -0.65 -0.14 1.03; O 0.95 0.20 -0.84; O -0.51 2.53 -0.07; In 0.96 -0.29 2.39; Zn 1.44 2.24 -0.04; O -2.27 -1.33 -0.64; In -1.29 1.95 1.76; In 2.48 -1.33 -0.83; In 0.66 0.49 -2.95; Sn -2.33 -1.56 1.35; O 0.96 -2.89 -0.68; O 2.03 1.57 1.84; O 2.70 -1.18 1.42; In -1.06 -2.81 -1.41", "imaginary_wavenumber_cm⁻¹": 1175}, "end": {"hydrogen_is": "a hydroxyl", "hydrogen": [{"nearest_O_Å": 0.98, "next_O_Å": 2.16, "between_those_O_Å": 2.94, "nearest_O's_metals": "In at 2.14 Å (6 O), Sn at 2.22 Å (6 O), In at 2.32 Å (6 O)", "Bader_charge_e": 0.63}]}, "end_over_the_start_eV": {"r²SCAN": 0.04, "HSE06": 0.05, "DD-PBE0": 0.05, "HISS": 0.06, "HSE06, relaxed": 0.04}, "barrier_eV": {"r²SCAN": 0.34, "HSE06": 0.41, "DD-PBE0": 0.41, "HISS": 0.54, "HSE06, relaxed": 0.41}, "barrier's_range_across_methods": {"eV": 0.2, "percent_of_their_mean": 47}, "zero-point_change_eV": -0.14, "rates": {"100 °C": {"prefactor_THz": 1500.0, "log10_of_the_rate_per_second": {"r²SCAN": 10.6, "HSE06": 9.6, "DD-PBE0": 9.6, "HISS": 7.9, "HSE06, relaxed": 9.7}, "range_in_decades": 2.7, "H's_rate_over_D's": 5.6}, "250 °C": {"prefactor_THz": 310.0, "log10_of_the_rate_per_second": {"r²SCAN": 11.2, "HSE06": 10.6, "DD-PBE0": 10.5, "HISS": 9.3, "HSE06, relaxed": 10.6}, "range_in_decades": 1.9, "H's_rate_over_D's": 3.3}, "400 °C": {"prefactor_THz": 150.0, "log10_of_the_rate_per_second": {"r²SCAN": 11.6, "HSE06": 11.1, "DD-PBE0": 11.1, "HISS": 10.2, "HSE06, relaxed": 11.1}, "range_in_decades": 1.5, "H's_rate_over_D's": 2.5}}}, {"hop": "the proton moves to another O", "saddles_on_the_way": 1, "H_moves_Å": [1.29], "film's_change": {"furthest_move": "O by 0.36 Å"}, "saddle": {"its_unstable_mode_moves_most": "H", "hydrogen": [{"nearest_O_Å": 1.225, "next_O_Å": 1.23, "between_those_O_Å": 2.39, "nearest_O's_metals": "Zn at 2.05 Å (5 O), In at 2.13 Å (5 O), In at 2.18 Å (6 O)", "Bader_charge_e": 0.62}], "atoms_within_3.5_Å_of_the_moving_H_xyz": "H 0.00 0.00 0.00; O -0.56 1.04 0.33; O 0.97 -0.65 -0.40; Zn 1.42 1.40 0.68; O -0.99 -1.19 1.87; In 0.61 -0.51 -2.45; In -1.49 0.86 2.29; In -2.21 2.00 -0.61; O 0.87 1.58 -2.55; O 1.91 0.58 2.46; In 2.34 -2.30 -0.25; O -1.41 -0.99 -2.82; In 0.76 -1.29 2.96; O -2.47 -2.37 -0.01", "imaginary_wavenumber_cm⁻¹": 1070}, "end": {"hydrogen_is": "a hydroxyl", "hydrogen": [{"nearest_O_Å": 0.979, "next_O_Å": 2.08, "between_those_O_Å": 2.66, "nearest_O's_metals": "Zn at 2.15 Å (5 O), In at 2.16 Å (5 O), In at 2.23 Å (6 O)", "Bader_charge_e": 0.62}]}, "end_over_the_start_eV": {"r²SCAN": 0.09, "HSE06": 0.08, "DD-PBE0": 0.08, "HISS": 0.07, "HSE06, relaxed": 0.07}, "barrier_eV": {"r²SCAN": 0.43, "HSE06": 0.42, "DD-PBE0": 0.42, "HISS": 0.45, "HSE06, relaxed": 0.41}, "barrier's_range_across_methods": {"eV": 0.03, "percent_of_their_mean": 8}, "zero-point_change_eV": -0.12, "rates": {"100 °C": {"prefactor_THz": 360.0, "log10_of_the_rate_per_second": {"r²SCAN": 8.7, "HSE06": 8.9, "DD-PBE0": 8.8, "HISS": 8.5, "HSE06, relaxed": 9.0}, "range_in_decades": 0.4, "H's_rate_over_D's": 5.5}, "250 °C": {"prefactor_THz": 90.0, "log10_of_the_rate_per_second": {"r²SCAN": 9.8, "HSE06": 9.9, "DD-PBE0": 9.9, "HISS": 9.6, "HSE06, relaxed": 10.0}, "range_in_decades": 0.3, "H's_rate_over_D's": 3.2}, "400 °C": {"prefactor_THz": 46.0, "log10_of_the_rate_per_second": {"r²SCAN": 10.4, "HSE06": 10.6, "DD-PBE0": 10.5, "HISS": 10.3, "HSE06, relaxed": 10.6}, "range_in_decades": 0.2, "H's_rate_over_D's": 2.5}}}, {"hop": "the proton moves to another O", "saddles_on_the_way": 2, "H_moves_Å": [3.79], "film's_change": {"furthest_move": "O by 0.48 Å"}, "saddle": {"its_unstable_mode_moves_most": "H", "hydrogen": [{"nearest_O_Å": 1.217, "next_O_Å": 1.29, "between_those_O_Å": 2.47, "nearest_O's_metals": "Zn at 1.97 Å (4 O), Sn at 2.14 Å (6 O), Zn at 2.32 Å (5 O)", "Bader_charge_e": 0.59}], "atoms_within_3.5_Å_of_the_moving_H_xyz": "H 0.00 0.00 0.00; O 0.74 0.88 0.40; O -0.85 -0.97 -0.04; Zn -1.39 0.62 1.29; Zn 2.15 -0.22 -0.45; O 1.83 -1.79 0.59; O -1.67 0.92 -2.10; In -1.81 -1.15 -1.92; O -0.56 -0.13 2.93; In -0.03 -2.99 0.18; In 1.29 -1.06 2.52; O -1.42 2.64 0.68; Sn 0.57 3.01 0.44; O 2.17 -0.42 -2.37; O 0.33 2.82 -1.67; Zn 1.53 1.50 -2.64; O -3.26 0.68 0.97; O -0.25 -2.76 -2.09", "imaginary_wavenumber_cm⁻¹": 1181}, "end": {"hydrogen_is": "a hydroxyl", "hydrogen": [{"nearest_O_Å": 0.984, "next_O_Å": 2.07, "between_those_O_Å": 3.03, "nearest_O's_metals": "Zn at 2.03 Å (4 O), Sn at 2.19 Å (6 O), Zn at 2.22 Å (4 O)", "Bader_charge_e": 0.59}]}, "end_over_the_start_eV": {"r²SCAN": 0.72, "HSE06": 0.68, "DD-PBE0": 0.68, "HISS": 0.67, "HSE06, relaxed": 0.69}, "barrier_eV": {"r²SCAN": 1.32, "HSE06": 1.38, "DD-PBE0": 1.38, "HISS": 1.49, "HSE06, relaxed": 1.38}, "barrier's_range_across_methods": {"eV": 0.18, "percent_of_their_mean": 13}, "zero-point_change_eV": -0.14, "rates": {"100 °C": {"prefactor_THz": 2700.0, "log10_of_the_rate_per_second": {"r²SCAN": -2.4, "HSE06": -3.1, "DD-PBE0": -3.2, "HISS": -4.8, "HSE06, relaxed": -3.2}, "range_in_decades": 2.4, "H's_rate_over_D's": 6.5}, "250 °C": {"prefactor_THz": 550.0, "log10_of_the_rate_per_second": {"r²SCAN": 2.0, "HSE06": 1.5, "DD-PBE0": 1.4, "HISS": 0.3, "HSE06, relaxed": 1.4}, "range_in_decades": 1.7, "H's_rate_over_D's": 3.4}, "400 °C": {"prefactor_THz": 260.0, "log10_of_the_rate_per_second": {"r²SCAN": 4.6, "HSE06": 4.1, "DD-PBE0": 4.1, "HISS": 3.2, "HSE06, relaxed": 4.1}, "range_in_decades": 1.3, "H's_rate_over_D's": 2.5}}}]}, {"charge": "−1", "start": {"hydrogen_is": "H on metal", "hydrogen": [{"nearest_O_Å": 2.336, "its_metals": "In at 1.97 Å (6 O), In at 1.97 Å (5 O), In at 2.22 Å (5 O)", "Bader_charge_e": -0.48}]}, "search": "22 relaxations at neighbouring places, 12 NEBs and 15 saddles", "ionising": "It can give electrons to the conduction band, as it becomes a hydroxyl. In r²SCAN the lowest such way found has its top 0.84 eV over the start. That is only an upper bound, and has no rate, since the band lies well over its true edge at this k-point.", "hops": [{"hop": "H moves among the metals", "saddles_on_the_way": 1, "H_moves_Å": [2.84], "film's_change": {"furthest_move": "O by 1.12 Å", "move_over_0.5_Å": "2 O and 1 Zn", "bonds_broken": "1 Sn–O and 1 Zn–O", "bonds_made": "1 In–O and 1 Zn–O"}, "saddle": {"its_unstable_mode_moves_most": "H", "hydrogen": [{"nearest_O_Å": 2.329, "its_metals": "In at 1.83 Å (6 O)", "Bader_charge_e": -0.38}], "atoms_within_3.5_Å_of_the_moving_H_xyz": "H 0.00 0.00 0.00; In 1.73 -0.41 -0.42; O 0.27 -2.29 -0.32; O 1.30 1.75 -1.03; O -1.60 0.75 1.65; In 0.23 0.56 2.62; In -1.70 -1.96 -0.99; O 2.11 -0.24 1.90; In 0.12 1.37 -2.68; O -3.00 -0.57 -0.23; Zn 0.78 3.14 0.29; O 1.64 -0.26 -2.86; In 0.08 -2.82 1.76; O -1.92 -2.44 1.32", "imaginary_wavenumber_cm⁻¹": 264}, "end": {"hydrogen_is": "H on metal", "hydrogen": [{"nearest_O_Å": 2.501, "its_metals": "In at 1.94 Å (5 O), In at 1.94 Å (5 O)", "Bader_charge_e": -0.44}]}, "end_over_the_start_eV": {"r²SCAN": 0.07, "HSE06": 0.2, "DD-PBE0": 0.2, "HISS": 0.3, "HSE06, relaxed": 0.19}, "barrier_eV": {"r²SCAN": 0.79, "HSE06": 0.84, "DD-PBE0": 0.84, "HISS": 0.88, "HSE06, relaxed": 0.83}, "barrier's_range_across_methods": {"eV": 0.09, "percent_of_their_mean": 10}, "zero-point_change_eV": -0.03, "rates": {"100 °C": {"prefactor_THz": 39.0, "log10_of_the_rate_per_second": {"r²SCAN": 2.9, "HSE06": 2.2, "DD-PBE0": 2.3, "HISS": 1.7, "HSE06, relaxed": 2.4}, "range_in_decades": 1.2, "H's_rate_over_D's": 1.4}, "250 °C": {"prefactor_THz": 37.0, "log10_of_the_rate_per_second": {"r²SCAN": 5.9, "HSE06": 5.4, "DD-PBE0": 5.5, "HISS": 5.1, "HSE06, relaxed": 5.6}, "range_in_decades": 0.8, "H's_rate_over_D's": 1.3}, "400 °C": {"prefactor_THz": 36.0, "log10_of_the_rate_per_second": {"r²SCAN": 7.6, "HSE06": 7.2, "DD-PBE0": 7.3, "HISS": 7.0, "HSE06, relaxed": 7.3}, "range_in_decades": 0.6, "H's_rate_over_D's": 1.3}}}, {"hop": "H moves among the metals", "saddles_on_the_way": 1, "H_moves_Å": [2.79], "film's_change": {"furthest_move": "O by 1.02 Å", "move_over_0.5_Å": "2 O and 1 Zn", "bonds_broken": "1 In–O, 1 Sn–O and 2 Zn–O", "bonds_made": "1 In–O"}, "saddle": {"its_unstable_mode_moves_most": "H", "hydrogen": [{"nearest_O_Å": 2.002, "its_metals": "In at 1.75 Å (5 O), Zn at 1.93 Å (5 O)", "Bader_charge_e": -0.26}], "atoms_within_3.5_Å_of_the_moving_H_xyz": "H 0.00 0.00 0.00; In -0.06 -0.83 1.54; Zn 0.65 1.66 -0.74; O 0.64 -0.03 -1.90; O -2.04 -0.65 0.57; O 1.48 1.40 1.13; O -1.34 2.10 -0.78; O 1.92 -1.67 0.71; In -2.21 1.39 0.98; In 1.67 -1.79 -1.58; In 3.07 0.19 0.74; O -1.60 0.25 2.92", "imaginary_wavenumber_cm⁻¹": 146}, "end": {"hydrogen_is": "H on metal", "hydrogen": [{"nearest_O_Å": 2.099, "its_metals": "In at 1.77 Å (5 O), Zn at 2.06 Å (5 O), In at 2.11 Å (6 O)", "Bader_charge_e": -0.39}]}, "end_over_the_start_eV": {"r²SCAN": 1.04, "HSE06": 1.01, "DD-PBE0": 1.01, "HISS": 0.98, "HSE06, relaxed": 0.98}, "barrier_eV": {"r²SCAN": 1.27, "HSE06": 1.31, "DD-PBE0": 1.32, "HISS": 1.38, "HSE06, relaxed": 1.26}, "barrier's_range_across_methods": {"eV": 0.12, "percent_of_their_mean": 9}, "zero-point_change_eV": -0.02, "rates": {"100 °C": {"prefactor_THz": 100.0, "log10_of_the_rate_per_second": {"HSE06": -3.6, "DD-PBE0": -3.8, "HISS": -4.7, "HSE06, relaxed": -3.0}, "range_in_decades": 1.6, "H's_rate_over_D's": 1.1}, "250 °C": {"prefactor_THz": 110.0, "log10_of_the_rate_per_second": {"HSE06": 1.4, "DD-PBE0": 1.3, "HISS": 0.7, "HSE06, relaxed": 1.9}, "range_in_decades": 1.2, "H's_rate_over_D's": 1.1}, "400 °C": {"prefactor_THz": 110.0, "log10_of_the_rate_per_second": {"HSE06": 4.3, "DD-PBE0": 4.2, "HISS": 3.7, "HSE06, relaxed": 4.6}, "range_in_decades": 0.9, "H's_rate_over_D's": 1.1}}, "notes": ["At the saddle, in r²SCAN, the highest filled level lies over the conduction edge or within 0.3 eV of it, so in a larger cell the band may take its electrons.", "At the end, in r²SCAN, the highest filled level lies over the conduction edge or within 0.3 eV of it, so in a larger cell the band may take its electrons."]}]}], "note_on_the_runs": "A run of rough relaxations has up to four, with the time of all and the steps of the longest.", "run_times": ["rough r²SCAN relaxations of a search, in our DFT code, 11 runs (146 atoms): 90 to 777 s each on 4 vCPUs (AMD EPYC, Intel Xeon).", "rough r²SCAN bands, with their saddles and descents, in our DFT code, 34 runs (146 atoms): 176 to 3,071 s each on 4 vCPUs (AMD EPYC, Intel Xeon).", "r²SCAN saddle search and single point, in our DFT code, 6 runs (146 atoms): 140 to 411 s each on 8 vCPUs (AMD EPYC, Intel Xeon).", "single points in HSE06, DD-PBE0, HISS, with the search for lower states, in our DFT code, 10 runs (146 atoms): 35 to 103 s each on one H100.", "HSE06 saddle search and single point, in our DFT code, 5 runs (146 atoms): 28 to 55 s each on one H100.", "r²SCAN relaxation and single point, in our DFT code, 5 runs (146 atoms): 106 to 349 s each on 8 vCPUs (AMD EPYC, Intel Xeon).", "HSE06 relaxation and single point, in our DFT code, 5 runs (146 atoms): 22 to 27 s each on one H100.", "the whole cell's rough r²SCAN force constants, by finite differences, in our DFT code, 7 runs (146 atoms): 131 to 203 s each on one H100."]}